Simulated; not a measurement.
{"film": "amorphous In–Sn–Zn oxide (In:Sn:Zn = 1:1:1)", "defect": "one added H", "series": "Added H atoms in amorphous In–Sn–Zn oxide (In:Sn:Zn = 1:1:1), from site to site", "method": "Plane-wave PAW DFT in our DFT code, at the one k-point (¼, ¼, ¼) and at the film's own fixed lattice. r²SCAN found the structures, with the middle of a smooth cutoff at 330 eV in the searches and then at 540 eV. HSE06, DD-PBE0 and HISS are single points at those structures, at 510 eV. DD-PBE0 has 1/ε∞ = 0.256 of exact exchange, by the film's calculated ε∞, and HISS is a double range-separated hybrid. An even number of electrons was relaxed without spin, and then tested for a lower magnetic state in r²SCAN, but in the hybrids only at saddles with a narrow gap. \"HSE06, relaxed\" is no single point, but has each structure converged again in HSE06. At each charge DFT relaxed starting structures about the site, and for a full shell that stayed there a learned potential proposed more. The lowest form at the site was taken, which needn't be the lowest in the cell. Where hops were searched, it then settled, step by step, into any lower minimum that it reaches with its electrons kept, either over less than 0.2 eV or, if that minimum is no hop away, by a way no higher than its lowest hop. Values are for the settled form unless they say otherwise. H was searched throughout one sphere, of radius 3.5 Å about an O, so its forms lie at different places. At +1 it's a hydroxyl. At −1 it was searched as H⁻ on metal, and separately as a hydroxyl beside two electrons that metals trap within 4.2 Å of the H, and a level takes the lower of those in each method unless it says otherwise. That second search mostly began by drawing two metals together as the O between them made way, or by making room for a lone pair on any Sn, Sb or Ge. It had no learned potential, hops or settling, so how fast its form arises is unknown, and charge 0 wasn't started from it. A hop moves an O or H by over 1.5 Å to another site, or changes what an H is bonded to. It keeps any trapped electrons at every minimum and saddle on its way, and in r²SCAN has a barrier back of at least 0.15 eV. Its barrier is r²SCAN's highest saddle over the start, with no zero-point energy or correction for images. Where it has several, those within 0.1 eV of that one were tested too, and some lower ones, as where its prefactor is large. Its rate adds the waiting time over any of them that lengthens the wait by a quarter or more in some method. An untested one may still be the slowest. A rate is along that one way, and counts no time in any minimum but the start. A hop's end may fall further. A single hop may be undone, so these aren't the activation energies of diffusion. Climbing-image nudged elastic bands (NEBs) ran towards the likeliest neighbouring minima. A saddle was sought at each hump, and any that converged was relaxed down both sides, until saddles, or NEBs with no hump, joined the two ends, or a few rounds had run. The lowest hops found are given, with each sort of end in turn. Rates are from harmonic transition-state theory with quantum modes and no thermal expansion, times Skodje and Truhlar's tunnelling factor for a parabolic barrier. A prefactor is one saddle's rate divided by exp(−barrier/kT), so it includes the zero-point energy, which the barrier leaves out. Every method's rate has r²SCAN's prefactor, in which any other mode within 15 cm⁻¹ of zero counts as 15. The modes are the whole cell's, at the lower cutoff. Structures and charges are r²SCAN's. A metal counts as bonded to O and to H within 2.65 and 2.45 Å for In, 2.6 and 2.35 Å for Sn and 2.5 and 2.25 Å for Zn. A bond to O is broken or made if it passes that by 0.15 Å on both sides. Coordinates are in Å from the O, the vacant site, the H or the middle of two H.", "film's_making": "The film is modelled by 6 cubic and periodic cells of 150 atoms, with no surface and no hydrogen of their own. They're fully oxidised (In at +3, Sn at +4, Zn at +2), so no cation dopes them, and they have no carriers. A learned potential cooled each from a melt, at 30 K/ps from 1,900 to 700 K, at no pressure. Its cations began mixed at random, and cells so small can't show whether they would separate. 1 more of this film's cells was dropped for beginning to crystallise. r²SCAN relaxed the cells to zero pressure, though a cube keeps a shear stress, mostly of 1 to 2 GPa, and aged them: it put a vacancy (neutral, and +2) or a proton at each O, or a hydride beside each metal atom, relaxed, undid that and relaxed again, and kept forms that were over 0.04 eV lower with no O–O or metal–metal bond. A wider search can still find lower ones. A sputtered or ALD film isn't made so, and its structure may differ.", "known_errors": "A random sample of defects was repeated, across some tens of amorphous oxides of In or Sn with various other cations. At the same structures, 55 r²SCAN barriers differed in VASP by 0.04 eV (root mean square; 5% of their mean). Against the RPA at the same structures, 227 barriers differed by 14% of their mean in r²SCAN, 8% in HSE06, 7% in DD-PBE0 and 18% in HISS (root mean squares). On average r²SCAN's were 7% lower, and HISS's 7% higher. The following tests are of the same methods in amorphous In–Ga–Zn oxides, and not in this film. At 34 sites r²SCAN's search was repeated with twice the effort and another seed. Of their 50 lowest barriers, 37 stayed within 0.05 eV. The rest moved by a median of 24%, and three several-fold, mostly as the defect began in another form. At the full cutoff and with opposite finite differences, 12 hops' r²SCAN prefactors moved by 0.08 of a decade (root mean square; 20%), but the harmonic approximation itself wasn't tested. Converged again in cells eight times as large, in r²SCAN at the lower cutoff, 61 barriers moved by 0.10 eV (root mean square; 12% of their mean), and most where the defect rearranges the film widely. Nine more had saddles whose filled level lay over r²SCAN's conduction edge or within 0.3 eV of it, and at least four of those ionised. Even with their electrons kept at the defect, the nine fell by 25% on average (17% in HSE06 at those structures), and two by over 75%. ", "lab_check": "Nothing that this method gives for defects in this film has been checked against measurements. Against six measured amorphous oxides with Sn or Mg, HSE06's gaps were on average 31% too narrow, and HISS's and DD-PBE0's 12 and 15% off (root mean squares). What follows is of the same method in oxides of In, Ga and Zn alone. We found no measurement of single hops in a film, or of H⁻'s, so only H⁺'s long-range diffusion was tested. For H⁺ in crystalline In₂O₃, HSE06's diffusivity at 450 °C was 6 times the measured one, within our bar of 30 times, but its activation energy was 44% (0.21 eV) too high, which misses our bar of 25%. In amorphous InGaZnO₄, HSE06's diffusivity (a geometric mean of eight cells) was off from four measured ones by a factor of 12 (from the logarithms' root mean square), within the bar of 30, being about 12 times too low at 100 °C and 19 times too high at 400. Its activation energy was 54% (0.44 eV) over the slope through those four, which misses the bar of 25%, and the other methods' were 46 to 68% over. The search was widened after the first comparison, in which HSE06 had a factor of 14 and 61%. The four are from one study, by way of a later paper's figure, of films rich in H whose ratio we took to be 1:1:1, and don't lie on one line: deuterium's slope up to 200 °C is 0.89 eV, and H's from 300 °C is 1.29. In crystalline ZnO, where we set no bar as measured slopes disagree, HSE06's diffusivity at 300 °C was about 85 times two measured ones, which traps may lower. Models of films' anneals and transistors' drift that were built on like calculations have missed their tests against measurements.", "cell": {"atoms": "In20 Sn20 Zn20 O90", "side_Å": 12.32, "film's_density_g/cm³": 6.49}, "site": "cell 4, site 62, an O that was chosen at random, apart from its cell's others", "charges": [{"charge": "+1", "start": {"hydrogen_is": "a hydroxyl", "hydrogen": [{"nearest_O_Å": 0.997, "next_O_Å": 1.62, "between_those_O_Å": 2.59, "nearest_O's_metals": "Sn at 2.19 Å (6 O), In at 2.26 Å (6 O), In at 2.32 Å (7 O)", "Bader_charge_e": 0.62}]}, "search": "17 relaxations at neighbouring places, 30 NEBs and 38 saddles", "hops": [{"hop": "the proton moves to another O", "saddles_on_the_way": 2, "at_the_highest": "H turns on its O", "H_moves_Å": [3.05], "film's_change": {"furthest_move": "O by 0.35 Å"}, "saddle": {"its_unstable_mode_moves_most": "H", "hydrogen": [{"nearest_O_Å": 0.969, "next_O_Å": 2.0, "between_those_O_Å": 2.76, "nearest_O's_metals": "Sn at 2.16 Å (6 O), In at 2.16 Å (6 O)", "Bader_charge_e": 0.57}], "atoms_within_3.5_Å_of_the_moving_H_xyz": "H 0.00 0.00 0.00; O 0.40 0.84 -0.27; O -1.13 -0.56 1.56; In 1.08 -0.48 1.97; In -0.46 0.94 -2.25; O 1.44 -2.01 0.44; O -2.35 0.21 -1.03; Sn 2.42 1.30 -0.89; Zn -2.16 1.03 1.65; O 2.91 0.15 0.70; Sn -2.65 -1.43 0.29; O 1.68 0.39 -2.54; Sn 0.26 -3.19 -0.61; O 0.63 -2.27 -2.36; O -0.30 3.25 0.80; O -1.45 -3.05 0.53; O 1.55 1.56 2.69", "imaginary_wavenumber_cm⁻¹": 407}, "end": {"hydrogen_is": "a hydroxyl", "hydrogen": [{"nearest_O_Å": 0.999, "next_O_Å": 1.74, "between_those_O_Å": 2.62, "nearest_O's_metals": "Sn at 2.04 Å (6 O), In at 2.26 Å (6 O), In at 2.44 Å (7 O)", "Bader_charge_e": 0.61}]}, "end_over_the_start_eV": {"r²SCAN": 0.6, "HSE06": 0.56, "DD-PBE0": 0.57, "HISS": 0.58, "HSE06, relaxed": 0.56}, "barrier_eV": {"r²SCAN": 0.76, "HSE06": 0.73, "DD-PBE0": 0.72, "HISS": 0.71, "HSE06, relaxed": 0.73}, "barrier's_range_across_methods": {"eV": 0.05, "percent_of_their_mean": 6}, "repeats": [{"method": "Exact exchange with RPA correlation in our DFT code, on r²SCAN's orbitals, with a screening cutoff of 200 eV and at the same k-point and structures. The program warns of so coarse a mesh, but in one InGaZnO₄ cell a 2×2×2 one moved a level and two barriers by under 0.01 eV (about 1% of a barrier).", "barrier_eV": 0.69}], "zero-point_change_eV": -0.03, "other_saddles_that_slow_it": [{"over_r²SCAN's_highest_eV": {"r²SCAN": -0.08, "HSE06": -0.04, "DD-PBE0": -0.03, "HISS": 0.05}, "imaginary_wavenumber_cm⁻¹": 820, "zero-point_change_eV": -0.11, "prefactor_THz": {"100 °C": 160.0, "250 °C": 69.0, "400 °C": 45.0}}], "rates": {"100 °C": {"prefactor_THz": 13.0, "log10_of_the_rate_per_second": {"r²SCAN": 2.9, "HSE06": 3.3, "DD-PBE0": 3.3, "HISS": 3.4, "HSE06, relaxed": 3.3}, "range_in_decades": 0.5, "H's_rate_over_D's": 1.4}, "250 °C": {"prefactor_THz": 12.0, "log10_of_the_rate_per_second": {"r²SCAN": 5.8, "HSE06": 6.1, "DD-PBE0": 6.1, "HISS": 6.0, "HSE06, relaxed": 6.0}, "range_in_decades": 0.3, "H's_rate_over_D's": 1.3}, "400 °C": {"prefactor_THz": 13.0, "log10_of_the_rate_per_second": {"r²SCAN": 7.4, "HSE06": 7.6, "DD-PBE0": 7.6, "HISS": 7.5, "HSE06, relaxed": 7.6}, "range_in_decades": 0.2, "H's_rate_over_D's": 1.3}}, "notes": ["Its rates, and H's over D's (in r²SCAN), count the other saddle given too, while the barrier and the prefactor beside them are those of r²SCAN's highest alone. A height over it is from single points at both saddles, as the search left them, with spin tested only at a narrow gap. Relaxed HSE06 takes HSE06's."]}, {"hop": "the proton moves to another O", "saddles_on_the_way": 4, "H_moves_Å": [4.28], "film's_change": {"furthest_move": "Zn by 1.29 Å", "move_over_0.5_Å": "2 Zn", "bonds_broken": "2 Zn–O", "bonds_made": "3 Zn–O"}, "saddle": {"its_unstable_mode_moves_most": "H", "hydrogen": [{"nearest_O_Å": 1.201, "next_O_Å": 1.21, "between_those_O_Å": 2.4, "nearest_O's_metals": "Sn at 2.04 Å (6 O), In at 2.24 Å (6 O), In at 2.33 Å (7 O)", "Bader_charge_e": 0.63}], "atoms_within_3.5_Å_of_the_moving_H_xyz": "H 0.00 0.00 0.00; O -0.72 -0.96 0.02; O 0.61 1.02 0.24; In -1.50 0.58 1.59; In 1.15 -2.06 -0.57; O -1.89 1.71 -0.42; Sn -0.04 2.33 -1.21; O 2.36 -1.12 0.83; O -0.16 -0.72 2.74; O 1.55 -0.79 -2.32; Sn -2.04 -2.14 -0.99; Sn 1.74 2.31 1.42; O -0.72 1.38 -2.86; O -1.73 -1.25 -2.74", "imaginary_wavenumber_cm⁻¹": 812}, "end": {"hydrogen_is": "a hydroxyl", "hydrogen": [{"nearest_O_Å": 1.027, "next_O_Å": 1.47, "between_those_O_Å": 2.46, "nearest_O's_metals": "Sn at 2.07 Å (5 O), Sn at 2.12 Å (6 O), In at 2.42 Å (7 O)", "Bader_charge_e": 0.63}]}, "end_over_the_start_eV": {"r²SCAN": 0.56, "HSE06": 0.52, "DD-PBE0": 0.52, "HISS": 0.5, "HSE06, relaxed": 0.51}, "barrier_eV": {"r²SCAN": 1.07, "HSE06": 1.02, "DD-PBE0": 1.02, "HISS": 1.0, "HSE06, relaxed": 1.01}, "barrier's_range_across_methods": {"eV": 0.08, "percent_of_their_mean": 8}, "zero-point_change_eV": -0.12, "rates": {"100 °C": {"prefactor_THz": 530.0, "log10_of_the_rate_per_second": {"r²SCAN": 0.2, "HSE06": 1.0, "DD-PBE0": 0.9, "HISS": 1.3, "HSE06, relaxed": 1.1}, "range_in_decades": 1.1, "H's_rate_over_D's": 4.5}, "250 °C": {"prefactor_THz": 170.0, "log10_of_the_rate_per_second": {"r²SCAN": 3.9, "HSE06": 4.4, "DD-PBE0": 4.4, "HISS": 4.6, "HSE06, relaxed": 4.5}, "range_in_decades": 0.7, "H's_rate_over_D's": 2.8}, "400 °C": {"prefactor_THz": 93.0, "log10_of_the_rate_per_second": {"r²SCAN": 5.9, "HSE06": 6.3, "DD-PBE0": 6.3, "HISS": 6.5, "HSE06, relaxed": 6.4}, "range_in_decades": 0.6, "H's_rate_over_D's": 2.3}}}, {"hop": "the proton moves to another O", "saddles_on_the_way": 1, "H_moves_Å": [1.62], "film's_change": {"furthest_move": "O by 1.01 Å", "move_over_0.5_Å": "3 O", "bonds_broken": "2 In–O", "bonds_made": "1 In–O and 1 Sn–O"}, "saddle": {"its_unstable_mode_moves_most": "H", "hydrogen": [{"nearest_O_Å": 1.213, "next_O_Å": 1.27, "between_those_O_Å": 2.39, "nearest_O's_metals": "Zn at 1.95 Å (4 O), In at 2.19 Å (6 O), In at 2.20 Å (7 O)", "Bader_charge_e": 0.6}], "atoms_within_3.5_Å_of_the_moving_H_xyz": "H 0.00 0.00 0.00; O 0.45 0.16 1.12; O 0.03 -0.62 -1.11; O -0.76 1.98 -0.32; Zn 1.01 1.86 0.35; In 0.44 -2.00 0.70; Sn 1.90 -0.13 -1.93; O -1.88 -2.06 0.69; Zn -2.81 -0.37 0.62; O 2.66 -1.28 -0.44; O -2.21 1.00 1.97; O 0.98 1.56 -2.61; O 2.82 1.44 -0.41; In -0.31 0.47 3.15; In -0.98 -0.62 -3.09; O -0.42 -1.65 2.88", "imaginary_wavenumber_cm⁻¹": 1217}, "end": {"hydrogen_is": "a hydroxyl", "hydrogen": [{"nearest_O_Å": 0.98, "next_O_Å": 1.82, "between_those_O_Å": 2.57, "nearest_O's_metals": "Zn at 2.07 Å (4 O), In at 2.20 Å (6 O), In at 2.28 Å (7 O)", "Bader_charge_e": 0.6}]}, "end_over_the_start_eV": {"r²SCAN": 0.56, "HSE06": 0.58, "DD-PBE0": 0.59, "HISS": 0.67, "HSE06, relaxed": 0.59}, "barrier_eV": {"r²SCAN": 1.11, "HSE06": 1.19, "DD-PBE0": 1.2, "HISS": 1.34, "HSE06, relaxed": 1.18}, "barrier's_range_across_methods": {"eV": 0.23, "percent_of_their_mean": 19}, "zero-point_change_eV": -0.14, "rates": {"100 °C": {"prefactor_THz": 2400.0, "log10_of_the_rate_per_second": {"r²SCAN": 0.4, "HSE06": -0.6, "DD-PBE0": -0.8, "HISS": -2.8, "HSE06, relaxed": -0.6}, "range_in_decades": 3.2, "H's_rate_over_D's": 6.5}, "250 °C": {"prefactor_THz": 470.0, "log10_of_the_rate_per_second": {"r²SCAN": 4.0, "HSE06": 3.2, "DD-PBE0": 3.1, "HISS": 1.7, "HSE06, relaxed": 3.3}, "range_in_decades": 2.3, "H's_rate_over_D's": 3.3}, "400 °C": {"prefactor_THz": 230.0, "log10_of_the_rate_per_second": {"r²SCAN": 6.0, "HSE06": 5.5, "DD-PBE0": 5.4, "HISS": 4.3, "HSE06, relaxed": 5.5}, "range_in_decades": 1.8, "H's_rate_over_D's": 2.4}}}]}, {"charge": "−1", "start": {"hydrogen_is": "a hydroxyl", "hydrogen": [{"nearest_O_Å": 0.986, "next_O_Å": 2.72, "between_those_O_Å": 2.7, "nearest_O's_metals": "Zn at 1.98 Å (5 O), In at 2.09 Å (5 O)", "Bader_charge_e": 0.49}], "trapped_electrons": {"of_the_highest_filled_level": "Sn with 5 O has 22% (and gains 0.92 e)"}}, "search": "43 relaxations at neighbouring places, 13 NEBs and 19 saddles", "ionising": "It can give electrons to the conduction band. In r²SCAN the lowest such way found has its top 0.09 eV over the start. That is only an upper bound, and has no rate, since the band lies well over its true edge at this k-point.", "hops": "None with a converged saddle and its electrons trapped all the way was found within about 2.5 eV, which doesn't show that there is none."}], "note_on_the_runs": "A run of rough relaxations has up to four, with the time of all and the steps of the longest.", "run_times": ["rough r²SCAN relaxations of a search, in our DFT code, 17 runs (151 atoms): 127 to 1,341 s each on 4 vCPUs (AMD EPYC, Intel Xeon).", "rough r²SCAN bands, with their saddles and descents, in our DFT code, 43 runs (151 atoms): 437 to 5,965 s each on 4 vCPUs (AMD EPYC, Intel Xeon).", "r²SCAN saddle search and single point, in our DFT code, 4 runs (151 atoms): 181 to 361 s each on 8 vCPUs (AMD EPYC, Intel Xeon).", "single points in HSE06, DD-PBE0, HISS, with the search for lower states, in our DFT code, 6 runs (151 atoms): 705 to 1,538 s each on 16 vCPUs (AMD EPYC, Intel Xeon).", "HSE06 saddle search and single point, in our DFT code, 3 runs (151 atoms): 814 to 1,000 s each on 16 vCPUs (AMD EPYC, Intel Xeon).", "r²SCAN relaxation and single point, in our DFT code, 3 runs (151 atoms): 197 to 249 s each on 8 vCPUs (AMD EPYC, Intel Xeon).", "HSE06 relaxation and single point, in our DFT code, 3 runs (151 atoms): 500 to 578 s each on 16 vCPUs (AMD EPYC, Intel Xeon).", "the whole cell's rough r²SCAN force constants, by finite differences, in our DFT code (151 atoms): 2,296 s on 16 vCPUs (AMD EPYC).", "the whole cell's rough r²SCAN force constants, by finite differences, in our DFT code, 5 runs (151 atoms): 148 to 223 s each on one H100.", "single point with r²SCAN, then the RPA, in our DFT code, 2 runs (151 atoms): 73 to 75 s each on one H100.", "single points in r²SCAN, HSE06, DD-PBE0, HISS, with the search for lower states, in our DFT code, 4 runs (151 atoms): 40 to 62 s each on one H100."]}